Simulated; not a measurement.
{"formula": "ErSi", "space_group": "Cmcm", "property": "pair of antisites", "of": {"defect": "Er and Si on each other's sites", "charge": 0}, "method": {"name": "r²SCAN supercell, relaxed in a fixed cell", "program": "our DFT code", "known_error": "It wasn't checked against measurement; in our tests larger cells changed it by up to 0.52 eV, and may change it by more where the two atoms aren't neighbours or leave their sites."}, "notes": ["Two nearby atoms of unlike elements, from among Er and Si, were exchanged in a supercell of 48 atoms that repeats every 10.4 Å, and all atoms were relaxed in the fixed cell.", "The remaining notes are on the crystal's structure and ground state.", "Er is calculated as trivalent, with its 4f electrons held in the core, so their moment and levels are left out. Its PAW file is pslibrary's, regenerated with an added f projector that was set by agreement with VASP."], "structure": {"cell": {"a": 4.221, "b": 10.402, "c": 3.795}, "sites": [["Er", "4c", 0, 0.1403, 0.25], ["Si", "4c", 0, 0.423, 0.25]], "relaxed_in": "r²SCAN", "starting_structure": "a measured one from the Crystallography Open Database"}, "values": {"energy_to_exchange_two_nearby_atoms_eV": 5.03}, "ground_state": {"method": "r²SCAN", "program": "our DFT code", "energy_above_hull_meV_per_atom": 0, "magnetic_order_without_4f_moments": "none"}, "notes_on_the_results": {"notes": ["The cheapest pair that stays exchanged is Er–Si (2.91 Å), whose exchange takes 5.03 eV.", "The mean distance to the atoms that were nearest to each site goes from 2.97 to 3.13 Å with Si on Er's site (6 Si and 1 Er, which end at 2.46 to 4.25 Å) and from 2.48 to 2.93 Å with Er on Si's site (2 Si, which end at 2.68 to 3.19 Å). Those atoms are each site's nearest before the swap, and needn't be so afterwards. The distances that shorten by 0.4 Å or more, to under 3.6 Å, are 1 Er–Si from 3.64 to 2.73 Å, 2 Er–Si from 3.64 to 3.21 Å, 2 Er–Si from 3.80 to 3.21 Å, 1 Er–Si from 4.22 to 3.27 Å and 2 Si–Si from 2.93 to 2.48 Å. In all, 1 Si and 1 Er move by 1.1 to 1.2 Å.", "A learned potential (PET-OMat) gave DFT its first guesses, and found no other low minimum by pushing the atoms around this pair, leaving aside any in which it goes back. Also relaxed: Er–Si (2.94 Å), 0.98 eV higher. That comparison is only on the relaxation's coarser k-points. Er–Si (3.09 Å) doesn't count, since on relaxing one of the two atoms goes back to its own site."]}, "run_times": {"this_property": ["The learned potential PET-OMat, relaxations of a supercell with an antisite pair (48 atoms, 3 defect positions): 37 s on 16 vCPUs (AMD EPYC).", "Our DFT code, r²SCAN relaxation in a fixed cell, 4 runs (48 atoms, 3×3×3 k-mesh): from 47 s (5 steps) to 2.8 min (17 steps) on 16 vCPUs, summing to 5.8 min.", "Our DFT code, r²SCAN single point, 2 runs (4 atoms): 11 s (324 k-points) and 28 s (1,728 k-points) on 4 vCPUs (Intel Xeon).", "Our DFT code, r²SCAN single point (48 atoms, 144 k-points): 3.8 min on 16 vCPUs (Intel Xeon).", "Together these used 2.8 vCPU-hours.", "Its runs, timed or not, include those on the perfect crystal."]}}